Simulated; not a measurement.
{"formula": "RbNiPu2Se4", "space_group": "Cmcm", "property": "magnetic ground state among collinear orders", "method": {"name": "r²SCAN+rVV10", "program": "dft", "known_error": "On compounds of Ce, Yb and the actinides in our tests, it told rightly whether a magnet has a net moment or is an antiferromagnet in 29 of 41, and gave moments to 30 of 43 that have no magnetic order."}, "notes": ["The moments are spins alone, and a site's is that within a sphere whose radius is about 0.4 of its atom's shortest bond.", "A label such as Se1 counts that element's sites, in the structure's order.", "The values with spin–orbit coupling rest on a further run, with no atom moved and the spins started along c. All the others leave it out. A small change in an actinide's spin doesn't show that the coupling matters little.", "A partly filled 5f shell has several states in r²SCAN, and a calculation can end in one that is up to 0.1 eV per atom above the lowest, with another gap and another ranking of the magnetic orders. In our tests, r²SCAN's volumes for metals with moments on plutonium ran from 6% too small to 10% too large.", "The moments on plutonium are the spins alone, without the orbital moment, which opposes the spin and is usually as large or larger. The real moments on plutonium, and their order, may be quite different, and in many such metals they vanish. With five 5f electrons plutonium's real moment is about 1 μB at most, and with six it is zero, so a larger spin here doesn't mean a larger real moment.", "Plain r²SCAN's moments in the antiferromagnetic metals that we tested were about right where the measured ones are large, but 1 to 2 μB too high where those are about 2 μB or less. Plain r²SCAN also gives moments, small or large, to many metals that have no magnetic order.", "DFT can miss strong correlation in the 5f bands of plutonium, so the real states at the Fermi level may be quite different.", "Without a U, r²SCAN+rVV10 can turn an insulating sulfide or selenide with moments into a metal, as r²SCAN did GaV₄S₈ in our tests, though most such metals had no gap in HSE06 either."], "caution": "Some of these results are doubtful; see the notes after them.", "values": {"magnetic_order": "antiferromagnetic", "kind_of_order_is_decided_in_this_method": false, "net_moment_μB_per_formula_unit": 0.0, "site_moments_μB": {"Ni": [0.89, -0.89], "Pu": [4.82, -4.82], "Se1": [0.08, -0.08], "Se2": [0.1, -0.1], "Se3": [0.05, -0.05]}, "with_spin_orbit": {"sizes_of_spin_moments_μB": {"Ni": 0.85, "Pu": 4.63}}, "without_it_on_the_same_k_points": {"sizes_of_spin_moments_μB": {"Ni": 0.88, "Pu": 4.81}}, "list_of_orders": [{"order": "the ground state's order (spins opposed in all of the Ni–Pu pairs at 3.44 Å, none of the Pu–Pu pairs at 4.23 Å, all at 4.29 Å, none of the Ni–Pu pairs at 5.31 Å, none of the Pu–Pu pairs at 5.43 Å and none at 5.94 Å)", "energy_meV_per_magnetic_atom": -0.1}, {"order": "Ni opposed to Pu (spins opposed in all of the Ni–Pu pairs at 3.44 Å, none of the Pu–Pu pairs at 4.23 Å, none at 4.29 Å, all of the Ni–Pu pairs at 5.31 Å, none of the Pu–Pu pairs at 5.43 Å and none at 5.94 Å)", "energy_meV_per_magnetic_atom": 0}, {"order": "spins opposed in all of the Ni–Pu pairs at 3.44 Å, all of the Pu–Pu pairs at 4.23 Å, none at 4.29 Å, all of the Ni–Pu pairs at 5.31 Å, none of the Pu–Pu pairs at 5.43 Å and all at 5.94 Å", "energy_meV_per_magnetic_atom": 4.1}]}, "structure": {"cell": {"a": 4.155, "b": 14.52, "c": 14.178}, "sites": [["Rb", "4c", 0, 0.1061, 0.25], ["Ni", "4c", 0, 0.8406, 0.25], ["Pu", "8f", 0, 0.366, 0.0589], ["Se", "4a", 0, 0, 0], ["Se", "4c", 0, 0.424, 0.25], ["Se", "8f", 0, 0.2602, 0.6157]], "relaxed_in": "r²SCAN+rVV10", "starting_structure": "a calculated one from the Alexandria database"}, "ground_state": {"method": "r²SCAN+rVV10", "program": "dft", "energy_above_hull_meV_per_atom": 29}, "notes_on_the_results": {"notes": ["By their coarse meshes of k-points, the list's energies can be several meV off.", "The magnetic order is undecided, since the lowest states are too close to rank with confidence. One of them has a net moment of 9.0 μB per formula unit, and the values are for another. Spins are opposed in all of the Ni–Pu pairs at 3.43 Å and in none of the Ni–Ni pairs at 4.15 Å. The spins form alternating (100) layers, 2.1 Å apart. The pairs that Se bridges at over 140° are Ni–Se–Pu at 5.31 Å (174°), all parallel; and Pu–Se–Pu at 5.42 Å (145°) and 5.93 Å (180°), all parallel.", "This is the lowest state found from 21 collinear starts. The list's distances and energies, per Ni or Pu atom, are from rougher runs with fewer k-points, on the structure relaxed from parallel spins. With the two compared states relaxed and with the full k-points, this state lies 1.1 meV per Ni or Pu atom below the state that parallel spins led to. Some spins of a parallel start turned over by themselves, so there is no relaxed parallel state to compare with. The list leaves out further states, from +4.5 up."]}}